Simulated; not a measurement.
{"formula": "LiSrIrH6", "space_group": "F-43m", "property": "refractive index and optical absorption", "method": {"name": "r²SCAN with spin–orbit coupling, by independent particles, with the shift that would give HSE06's gap without the coupling, and without excitons, local fields or phonons", "program": "dft", "known_error": "In our tests it missed 15 measured gaps of compounds of Tl, Pb or Bi by 0.4 eV on average, mostly too low, and eight refractive indices were 4% too high."}, "notes": ["Each transition is smeared by 0.1 eV, which limits how well an onset is placed.", "If this gap lies between the filled and the empty d levels of Ir, excitations within that shell can absorb light far below it.", "The onsets share the error of HSE06's gap. In our tests on nine compounds of Pd, Pt or Ir without moments, none an oxide, fluoride or chloride, HSE06 missed the measured gap by 0.3 eV on average, either way.", "The remaining notes are on the crystal's structure and ground state.", "The gap in r²SCAN is typically 20 to 30% too narrow, by our tests.", "With spin–orbit coupling a gap in r²SCAN is usually too narrow, so it needn't be nearer the real one than the gap without."], "structure": {"cell": {"a": 7.313}, "sites": [["Li", "4a", 0, 0, 0], ["Sr", "4b", 0.5, 0.5, 0.5], ["Ir", "4c", 0.25, 0.25, 0.25], ["H", "24g", 0.0219, 0.25, 0.25]], "relaxed_in": "r²SCAN", "starting_structure": "a calculated one, made by putting other elements into a structure from the Materials Project or the Crystallography Open Database and relaxing it with the learned potential PET-OMat"}, "values": {"refractive_index_at_long_wavelengths": 1.94, "electronic_permittivity": 3.75, "refractive_index_at_589_nm": 1.98, "abbe_number": 32, "onset_of_direct_absorption_at_1_per_μm_eV": 5.18, "onset_above_band_gap_eV": 0.7, "onset_of_direct_absorption_at_10_per_μm_eV": 5.69, "direct_absorption_at_589_nm_per_μm": 0, "efficiency_of_an_ideal_solar_cell_0.5_μm_thick_by_direct_absorption_percent": 0.0}, "ground_state": {"method": "r²SCAN", "program": "dft", "energy_above_hull_meV_per_atom": 0, "magnetic_order": "none"}, "notes_on_the_results": {"notes": ["Every transition is moved up by 0.98 eV, which without the coupling would make the least direct gap 4.77 eV, as in HSE06. The coupling narrows r²SCAN's least direct gap by 0.27 eV, to 3.52 eV, which the shift makes 4.50 eV. It narrows r²SCAN's band gap by 0.30 eV, and the same change turns the 4.77 eV in HSE06 into 4.47 eV.", "Direct absorption that is under 1 per μm, but can still matter in a thick piece, begins at the least direct gap of 4.50 eV.", "Up to 12 eV, the mean ε₂, smoothed by 0.1 eV, has peaks of 6.3 at 7.3 eV and 7.5 at 8.9 eV.", "Without the coupling, by the same functional and shift, absorption would reach 1 per μm at 5.18 eV, which is 0.41 eV above its band gap of 4.77 eV; the index at 589 nm would be 1.98; the Abbe number would be 32.3; a film's efficiency would be 0.0%."]}, "run_times": {"this_property": ["r²SCAN single point (9 atoms, 5×5×5 k-mesh): 6 s on 4 vCPUs (Intel Xeon).", "HSE06 single point (9 atoms, 4×4×4 k-mesh): 5 s on 16 vCPUs (AMD EPYC).", "r²SCAN+SOC single point with band energies (9 atoms, 5×5×5 k-mesh, with a search for the band edges over many further k-points): 5 s on 16 vCPUs (AMD EPYC).", "r²SCAN+SOC single point with independent-particle optics (9 atoms, 6×6×6 k-mesh, 36×36×36 k-mesh for the optics, 104 bands): 2.0 min on 16 vCPUs (AMD EPYC).", "r²SCAN single point with independent-particle optics (9 atoms, 6×6×6 k-mesh, 36×36×36 k-mesh for the optics, 52 bands): 40 s on 16 vCPUs (AMD EPYC).", "r²SCAN single point with independent-particle optics (9 atoms, 6×6×6 k-mesh, 52 bands, k·p interpolation between the k-points): 20 s on 4 vCPUs (Intel Xeon).", "Together these used 47 vCPU-minutes."]}}